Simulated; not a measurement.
{"property": "capture of carriers at a defect's level", "host": "wurtzite AlN", "formula": "AlN", "space_group": "P6_3mc", "defect": "Hf on a site of Al next to Zr on a site of Al", "symbol": "Hf_Al–Zr_Al", "level": "(+1/0)", "series": ["Capture at the levels of Hf_Al–Zr_Al in wurtzite AlN", "Capture at the (+1/0) level of Hf_Al in wurtzite AlN, alone and with a neighbouring defect", "Capture at the (+1/0) level of Zr_Al in wurtzite AlN, alone and with a neighbouring defect"], "method": "Every value is calculated by DFT, and not measured, in our plane-wave PAW DFT code. Each is under its method's name: the screened hybrid HSE06; DD-r²SCAN, which is r²SCAN with a share of 1/ε∞ = 0.236 of unscreened exact exchange; the middle-range hybrid HISS; or plain r²SCAN, whose gap is too narrow. The cell has 160 sites, on r²SCAN's lattice, with one mean-value k-point and smooth cutoffs centred on 480 eV (HSE06 and HISS) and 510 eV (DD-r²SCAN and r²SCAN). Each charge's start came from a search of many sites, shapes and spins in r²SCAN and HSE06, on an earlier build. HSE06 relaxed those starts. To find two states that a downhill path joins, one charge's structure is then given the other charge and relaxed. Each method relaxed both states at those spins, and followed each along the line through the minima, with closed shells kept unpolarised. Lower electronic states were searched for at both minima's structures, and not at the other points. The points take a looser SCF tolerance than the default, which moved a test's energy by under 0.2 meV. Where the carrier leaves its orbital on the defect, the difference of the two curves is extended as a straight line. Levels have Kumagai and Oba's correction (Phys. Rev. B 89, 195205), and count from that method's own band edges. The ions beyond the cell are added, as a second vibration that a point charge displaces, to the relaxation energies, Huang–Rhys factors, light, barriers and cross-sections. Cross-sections follow Alkauskas, Yan and Van de Walle (Phys. Rev. B 90, 075202), on each method's anharmonic curves. All take HSE06's electron–phonon coupling with the bands within 26 meV of the edge, uncorrected for the cell's charge, and a point charge's Sommerfeld factor at HSE06's harmonic mean mass. That analysis is by our own code. There is no spin–orbit coupling, dispersion term, vibrational entropy or narrowing of the gap by vibrations.", "lab_check": {"result": "This kind missed most of the marks that were set before it was compared with measurements. Only its levels passed. The figures are HSE06's, mostly for Si, Ge and GaN, and no gate oxide or silicon nitride was checked.", "levels": "Passed in HSE06 and DD-r²SCAN, and missed in the other two. 55 of 57 were found, and missed by 0.13 eV on average (10% of the gap), and by up to 0.67. DD-r²SCAN's missed by 0.13, HISS's by 0.18 and r²SCAN's by 0.28. Differences within a host missed by 0.14 eV, which is 90% of their mean size, though those over 0.2 eV had the right sign in 93% of pairs. The only three in oxides (Ga₂O₃ and ZnO) were all about 0.4 eV too shallow (34 to 71% of their depth). HSE06's gaps of GaN and AlN are 8% too narrow, and the other hybrids' 5 to 16% too wide. Oxides' gaps may be further off.", "relaxation_energies": "Missed. 20 were too large by 0.17 eV on average (53% of the measured mean), as an offset and not a factor, and the other hybrids' were larger still. In GaN about 0.07 eV of that comes from how the measured ones are defined. Changes within a host were good to 28%, and those over 0.1 eV had the right sign in 96% of pairs. Ten phonon energies were 37% too low, largely as they leave out the ions beyond the cell.", "light": "Missed. All 16 energies were too low, by 0.45 eV on average (17%; DD-r²SCAN's missed by 12% and HISS's by 11%) and by up to 1.3 in ZnO, though changes over 0.2 eV within a host all had the right sign. Ten widths in GaN were within 11% on average, but their order was unreliable.", "cross_sections": "Missed badly. 30 of 44 got a value. The 16 that release under three times their relaxation energy were off by a median factor of 10, and by up to 10⁵. The other 14 were off by a median factor of about 6,000, and by up to 10¹⁰ or more, nearly all too low, as were all 7 at attractive centres.", "barriers": "Missed. The cross-sections' own had a value for only 11, which missed by 0.02 eV on average, or as much as their size. Of the 16 classical barriers on the curves, 8 were under 0.1 eV, and the rest were 0.12 to 2.3 eV. So a high barrier or a small cross-section here doesn't show that the real capture is slow."}, "known_error": "A random sample, of 69 levels of 25 defects, was repeated in HSE06 in a cell about twice as large, at one k-point. In gaps over 2 eV the levels moved by 0.3% of the gap on average, the relaxation energies by 1.5% of their mean and the barriers by 5% of theirs. In narrower gaps those were 1.3%, 7% and 27%, the last mostly in a few cases. Cross-sections typically moved under twofold, but at worst by over 10⁵ (in Ge). By the later, fuller set of those repeats, about one in nine distances between the minima, and one in seven Huang–Rhys factors, moved by 10% or more. Searching 26 crossings in all coordinates changed their barriers by about 20% of their mean, and lowered 5 by over 0.1 eV. In a small cell, VASP's HSE06 repeated 172 sums of the two relaxation energies to 0.3% of their mean in the wider gaps, and to 0.5% in the narrower. In one more it ended in another electronic state, and was 55% higher. A barrier that rests on an extended curve is rough. Searching 61 defects again, with three times the random moves, found a lower state at 7 of their 183 stable charges (4%).", "definitions": "Q is the mass-weighted distance along the straight line from the higher charge's minimum (x = 0) to the lower's (x = 1). A charge's relaxation energy is its energy at the other's structure above its own minimum. Its phonon energy is from the cell's curvature along Q about that minimum, and its Huang–Rhys factor counts the phonons in its relaxation. A barrier on the curves is the least classical energy at which the two states meet, with the carrier at its band's edge. Tunnelling or a crossing off the line can make a real activation energy far lower, and a repulsive centre's field adds to it. Marcus's is (released − λ)²/4λ, for the mean relaxation energy λ, where the two are within twofold. A capture is inverted if it releases more than the final charge's relaxation energy. Light's energies are vertical ones, between the level and that band's edge. They're given where they lie in the gap and both charges keep the carrier on the defect, and don't show that it glows. A width is at half height, for a Gaussian. It takes one vibration along the line for all those in the cell, and so is narrower than they would give wherever soft and stiff ones both take part. A cross-section is for direct capture by many phonons alone, into one final structure, and is the coefficient over √(3kT/m), with the density-of-states mass. It leaves out capture through excited or hydrogen-like states, other vibrations, Auger capture and light, so a real one can be far larger. The carrier is taken to be in its band, though many oxides trap holes by themselves. A host's atom between the sites, with an empty site beside it, has sometimes just swung aside by about 1 Å, with its bonds whole. A small v is a vacancy.", "notes_with_values_in_HSE06_unless_they_name_another_method": ["Some of these results are doubtful; see the notes after them."], "band_gap_eV": {"HSE06": 5.59, "DD-r²SCAN": 6.65, "HISS": 6.62, "r²SCAN": 4.91}, "level_above_valence_band_eV": {"HSE06": 4.23, "DD-r²SCAN": 4.76, "HISS": 4.77, "r²SCAN": 3.66}, "distance_between_the_minima_u½Å": {"HSE06": 2.11, "DD-r²SCAN": 2.07, "HISS": 2.09, "r²SCAN": 2.02}, "longest_move_of_an_atom_Å": {"HSE06": 0.14, "DD-r²SCAN": 0.14, "HISS": 0.14, "r²SCAN": 0.14}, "part_of_each_relaxation_energy_from_ions_beyond_the_cell_eV": 0.2, "states": [{"charge": 1, "net_spin_μB": 1, "structure_in_HSE06": "One Hf lies on a 4-fold site of Al, with 4 N at 2.03 to 2.08 Å. One Zr lies on a 4-fold site of Al, with 4 N at 2.04 to 2.10 Å. Those two atoms are 3.06 Å apart.", "relaxation_energy_eV": {"HSE06": 0.79, "DD-r²SCAN": 0.84, "HISS": 0.86, "r²SCAN": 0.78}, "phonon_energy_meV": {"HSE06": 33, "DD-r²SCAN": 35, "HISS": 35, "r²SCAN": 34}, "Huang_Rhys_factor": {"HSE06": 20.0, "DD-r²SCAN": 20.0, "HISS": 20.0, "r²SCAN": 19.0}}, {"charge": 0, "net_spin_μB": 2, "structure_in_HSE06": "One Hf lies on a 4-fold site of Al, with 5 N at 2.05 to 2.94 Å. One Zr lies on a 4-fold site of Al, with 5 N at 2.06 to 2.88 Å. Those two atoms are 2.90 Å apart.", "relaxation_energy_eV": {"HSE06": 0.76, "DD-r²SCAN": 0.81, "HISS": 0.82, "r²SCAN": 0.74}, "phonon_energy_meV": {"HSE06": 34, "DD-r²SCAN": 36, "HISS": 36, "r²SCAN": 35}, "Huang_Rhys_factor": {"HSE06": 18.0, "DD-r²SCAN": 19.0, "HISS": 19.0, "r²SCAN": 17.0}}], "electron_capture": {"reaction": "Hf_Al–Zr_Al(+1) + e⁻ → Hf_Al–Zr_Al(0)", "centre": "attractive", "energy_released_eV": {"HSE06": 1.36, "DD-r²SCAN": 1.89, "HISS": 1.85, "r²SCAN": 1.24}, "barrier_rests_on_an_extended_curve_in": "DD-r²SCAN", "Marcus's_barrier_eV": {"HSE06": 0.11, "DD-r²SCAN": 0.34, "HISS": 0.3, "r²SCAN": 0.08}, "emitted_light_eV": {"HSE06": 0.6, "DD-r²SCAN": 1.07, "HISS": 1.03, "r²SCAN": 0.5}, "its_width_at_0_K_eV": {"HSE06": 0.46, "DD-r²SCAN": 0.48, "HISS": 0.48}, "absorbed_light_that_frees_the_carrier_eV": {"HSE06": 2.15, "DD-r²SCAN": 2.73, "HISS": 2.71, "r²SCAN": 2.02}, "doubts_on_the_cross_section": "An attractive centre often captures much faster through its hydrogen-like states.", "direct_multiphonon_cross_section_at_300_K_cm²": {"HSE06": 3.4e-16, "DD-r²SCAN": 2.2e-18, "HISS": 4.2e-18, "r²SCAN": 7.1e-16}, "its_range_among_the_hybrids_in_decades": 2.2, "in_HSE06": {"coupling_eV_per_u½Å": 0.0094, "coupling_taken_at": "Hf_Al–Zr_Al(0)", "Sommerfeld_factor_at_300_K": 11.0, "coefficient_at_300_K_cm³_per_s": 7.3e-09, "cross_section_cm²": {"150 K": 4.3e-16, "450 K": 3.7e-16}, "its_activation_energy_near_300_K_eV": 0.0}}, "hole_capture": {"reaction": "Hf_Al–Zr_Al(0) + h⁺ → Hf_Al–Zr_Al(+1)", "centre": "neutral", "energy_released_eV": {"HSE06": 4.23, "DD-r²SCAN": 4.76, "HISS": 4.77, "r²SCAN": 3.66}, "barrier_rests_on_an_extended_curve_in": "HSE06, DD-r²SCAN, HISS and r²SCAN", "barrier_on_the_curves_eV": {"HSE06": "over 2.5", "DD-r²SCAN": "over 2.5", "HISS": "over 2.5", "r²SCAN": "over 2.5"}, "Marcus's_barrier_eV": {"HSE06": "over 2.5", "DD-r²SCAN": "over 2.5", "HISS": "over 2.5", "r²SCAN": "over 2.5"}, "emitted_light_eV": {"HSE06": 3.44, "DD-r²SCAN": 3.92, "HISS": 3.91, "r²SCAN": 2.88}, "its_width_at_0_K_eV": {"HSE06": 0.48, "DD-r²SCAN": 0.5, "HISS": 0.5, "r²SCAN": 0.49}, "absorbed_light_that_frees_the_carrier_eV": {"HSE06": 4.99, "DD-r²SCAN": 5.57, "HISS": 5.59, "r²SCAN": 4.4}, "doubts_on_the_cross_section": "In HSE06 the capture releases over three times its relaxation energy, where one vibration gives far too little, and other routes usually take over.", "direct_multiphonon_cross_section_at_300_K_cm²": {"HSE06": "under 1e-24", "DD-r²SCAN": "under 1e-24", "HISS": "under 1e-24", "r²SCAN": "under 1e-24"}, "in_HSE06": {"coupling_eV_per_u½Å": 0.011, "coupling_taken_at": "Hf_Al–Zr_Al(+1)", "Sommerfeld_factor_at_300_K": 1.0}}, "agreement_between_methods": {"the_level_lies": {"in the gap's upper half": "HSE06, DD-r²SCAN, HISS and r²SCAN"}, "the_lower_barrier_on_the_curves_is": {"the electron's": "HSE06, DD-r²SCAN, HISS and r²SCAN"}, "the_electron's_capture_is": {"inverted": "HSE06, DD-r²SCAN, HISS and r²SCAN"}, "the_hole's_capture_is": {"inverted": "HSE06, DD-r²SCAN, HISS and r²SCAN"}, "range_of_λ_among_the_hybrids_as_percent_of_its_mean": 8}, "atoms_in_HSE06": {"orbital_that_takes_the_carrier": "By Löwdin's projections at x = 0.5 and one k-point, which can make like atoms differ, it has 46% on Zr1 (mostly d) and 23% on Hf1 (mostly d), and 1% on the half of the atoms that is furthest from the defect.", "bonds_and_near_distances_that_change_most_Å_from_+1_to_0": ["Hf1–Zr1 3.06 → 2.90", "N8–Zr1 3.006 → 2.879", "N5–Zr1 2.069 → 2.159", "N9–Hf1 3.011 → 2.940", "N7–Zr1 2.099 → 2.161", "N3–Al1 1.849 → 1.795", "N6–Hf1 2.075 → 2.121"], "columns": "atom | place at x = 0, in Å from the defect's middle | move to x = 1, in Å | moments at x = 0 and 1, in μB | Bader charges likewise", "nearest_atoms": ["Hf1 | 0.75 1.33 0.00 | -0.02 -0.07 -0.06 | 0.27 0.48 | 2.19 2.03", "Zr1 | -0.75 -1.33 0.00 | 0.06 0.07 -0.10 | 0.32 0.68 | 2.12 1.85", "N1 | 2.45 0.41 -0.64 | 0.06 -0.01 0.02 | 0.03 0.05 | -2.31 -2.34", "N2 | 0.89 -2.34 -0.65 | 0.05 -0.06 0.02 | 0.02 0.04 | -2.30 -2.34", "N3 | -1.01 0.60 -0.72 | -0.10 0.10 -0.01 | 0.05 0.09 | -2.13 -2.19", "N4 | 0.74 1.40 2.05 | 0.01 0.00 -0.02 | 0.02 0.03 | -2.30 -2.33", "N5 | -0.83 -1.33 2.07 | 0.01 -0.01 -0.02 | 0.02 0.04 | -2.30 -2.35", "N6 | 0.72 3.32 -0.60 | -0.01 0.00 0.01 | 0.02 0.04 | -2.31 -2.33", "N7 | -2.52 -2.28 -0.60 | -0.01 0.00 0.00 | 0.03 0.05 | -2.31 -2.35", "N8 | -0.82 -1.33 -3.00 | 0.00 0.00 0.03 | 0.00 0.01 | -2.48 -2.49", "N9 | 0.75 1.38 -3.01 | 0.00 0.01 0.01 | 0.00 0.01 | -2.48 -2.49", "Al1 | -2.48 1.44 0.03 | -0.05 0.04 0.03 | 0.01 0.02 | 2.48 2.48"]}, "curves_in_HSE06": {"columns": "x | Q in u½Å | the cell's energy in eV above its own minimum, of Hf_Al–Zr_Al(+1) | of Hf_Al–Zr_Al(0). Brackets mark a point that the curve leaves out, as one charge's electrons are changing their state there or before it, and a dash one that wasn't obtained.", "points": ["-2.17 | -4.58 | 2.583 | –", "-1.58 | -3.33 | 1.393 | –", "-1.02 | -2.16 | 0.595 | (1.947)", "-0.49 | -1.03 | 0.137 | 1.166", "0.00 | 0.00 | 0.000 | 0.562", "0.25 | 0.53 | 0.037 | 0.325", "0.50 | 1.05 | 0.147 | 0.148", "0.75 | 1.58 | 0.332 | 0.038", "1.00 | 2.11 | 0.593 | 0.000", "1.48 | 3.13 | 1.316 | 0.150", "1.96 | 4.14 | 2.314 | 0.611", "2.44 | 5.15 | (3.580) | 1.408", "2.94 | 6.20 | – | 2.607"]}, "host_crystal": {"primitive_cell_Å": ["3.1071 0.0000 0.0000", "-1.5536 2.6908 0.0000", "0.0000 0.0000 4.9789"], "supercell_matrix": [[-4, 0, 0], [1, -2, 2], [2, 5, 0]], "nearest_image_Å": 12.4, "means_over_directions_in_r²SCAN": {"optical_permittivity": 4.24, "static_permittivity": 8.23, "mean_longitudinal_optical_phonon_meV": 113}, "masses_of_one_band_and_valley_in_HSE06": {"electron": {"density_of_states": 0.3, "harmonic_mean": 0.3}, "hole": {"density_of_states": 1.6, "harmonic_mean": 0.64}}}, "notes_on_the_results": {"notes_with_values_in_HSE06_unless_they_name_another_method": ["This Hf_Al–Zr_Al(0) lies 0.05 eV above the lowest that was found at that charge. The level between the two charges' lowest states is at 4.18 eV from the valence band's edge.", "When the lowest Hf_Al–Zr_Al(0) was given a hole, it relaxed to a state 0.08 eV above the lowest Hf_Al–Zr_Al(+1)."]}, "run_times": ["HSE06 relaxation and search for lower electronic states in our DFT code, 4 runs (160 atoms): 27 to 50 s each on one H100.", "HSE06 in our DFT code: both charges' relaxations, the points of both curves, and the searches for lower electronic states (160 atoms): 222 s on one H100.", "HSE06 relaxation of the perfect supercell, and band edges in the primitive cell, in our DFT code (160 atoms): 16 s on one H200.", "HSE06 electron–phonon couplings with the band edges in our DFT code (160 atoms): 116 s on one H100.", "DD-r²SCAN in our DFT code: both charges' relaxations, the points of both curves, and the searches for lower electronic states (160 atoms): 222 s on one H100.", "DD-r²SCAN relaxation of the perfect supercell, and band edges in the primitive cell, in our DFT code (160 atoms): 17 s on one H200.", "HISS in our DFT code: both charges' relaxations, the points of both curves, and the searches for lower electronic states (160 atoms): 217 s on one H100.", "HISS relaxation of the perfect supercell, and band edges in the primitive cell, in our DFT code (160 atoms): 34 s on one H200.", "r²SCAN in our DFT code: both charges' relaxations, the points of both curves, and the searches for lower electronic states (160 atoms): 965 s on 32 vCPUs (Intel Xeon 6975P-C).", "r²SCAN relaxation of the perfect supercell, and band edges in the primitive cell, in our DFT code (160 atoms): 12 s on one H200."]}